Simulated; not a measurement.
{"formula": "BaEuCu2Te2F2", "space_group": "P4mm", "property": "relaxed structure and formation energy", "method": {"name": "r²SCAN", "program": "dft", "known_error": "On compounds other than oxides and halides in our tests, it missed measured formation enthalpies by 0.06 eV per atom and volumes by 1.6% on average. Its competing phases and elements may have used any of our builds. Put on one zero, their energies agreed within 0.13 meV per atom in nine of ten, but about one magnetic run in fifty ended in another state."}, "notes": ["A learned potential took the relaxation's first steps, and DFT finished it. No distortion of lower symmetry was looked for, except any that an order of spins or orbitals brings, so the crystal may be unstable against one.", "The values with spin–orbit coupling rest on a further run, with no atom moved and the spins started along c. All the others leave it out.", "The hull is built from a list of measured and predicted phases of these elements, in the same method. Most of those were relaxed by a learned potential and then loosely by DFT, which in a few left the potential's cell as it was.", "In our tests the cohesive energies of 22 transition metals missed by 0.4 eV per atom on average, and a compound carries its elements' errors in proportion.", "A label such as Te1 counts that element's sites, in the structure's order.", "Our list of phases has no other structure of this formula, so none was compared.", "r²SCAN can make the volume of a compound of divalent Eu 5% too small.", "Its gap is called direct or indirect in the zone of the magnetic cell, which is twice as large as the crystal's primitive cell and folds its bands. r²SCAN puts europium's filled 4f states too high, so the real gap may be much wider than r²SCAN's.", "With spin–orbit coupling a gap in r²SCAN is usually too narrow, so it needn't be nearer the real one than the gap without.", "r²SCAN can choose the wrong magnetic order, or give one to a crystal that really has none."], "caution": "Some of these results are doubtful; see the notes after them.", "structure": {"cell": {"a": 4.31, "c": 9.307}, "sites": [["Ba", "1a", 0, 0, 0], ["Eu", "1b", 0.5, 0.5, 0.3079], ["Cu", "2c", 0.5, 0, 0.6419], ["Te", "1a", 0, 0, 0.4751], ["Te", "1b", 0.5, 0.5, 0.8103], ["F", "2c", 0.5, 0, 0.1651]], "relaxed_in": "r²SCAN", "before_relaxation": {"source": "a calculated one from the Open Quantum Materials Database", "space_group": "P4mm", "cell": {"a": 4.265, "c": 9.13}, "sites": [["Ba", "1a", 0, 0, 0], ["Eu", "1b", 0.5, 0.5, 0.3034], ["Cu", "2c", 0.5, 0, 0.6419], ["Te", "1a", 0, 0, 0.4731], ["Te", "1b", 0.5, 0.5, 0.8184], ["F", "2c", 0.5, 0, 0.177]]}}, "values": {"formation_energy_eV_per_atom": -2.09, "energy_above_hull_meV_per_atom": 42, "cohesive_energy_eV_per_atom": 4.38, "band_gap_eV": 0.65, "gap_is_direct": false, "least_direct_gap_eV": 0.68, "density_g_per_cm3": 6.82, "volume_Å3_per_atom": 21.61, "magnetic_order": "antiferromagnetic", "kind_of_order_is_decided_in_this_method": false, "net_moment_μB_per_formula_unit": 0.0, "formation_energy_with_spin_orbit_eV_per_atom": -2.082, "band_gap_with_spin_orbit_eV": 0.38, "dimensions_of_bonding": 3, "is_polar": true, "nearest_neighbours_Å": {"Eu–F": 2.53, "Ba–F": 2.65, "Cu–Te": 2.66}, "neighbours": {"Ba": "4 F at 2.65 Å and 4 Te at 3.52 Å [BaF₄Te₄ square antiprism; 1 more Te at 4.42 Å]", "Eu": "4 F at 2.53 Å and 4 Te at 3.42 Å [EuF₄Te₄ square antiprism]", "Cu": "4 Te at 2.66 Å and 4 Cu at 3.05 Å [CuTe₄ tetrahedron]", "Te1": "4 Cu at 2.66 Å and 4 Eu at 3.42 Å", "Te2": "4 Cu at 2.66 Å and 4 Ba at 3.52 Å", "F": "2 Eu at 2.53 Å and 2 Ba at 2.65 Å"}, "shortest_distances_of_other_pairs_Å": {"Eu–Cu": 3.78, "Ba–Cu": 3.97}, "lowest_mixture_of_other_formulas": [{"formula": "Eu5F12", "space_group": "I4/m", "share_of_atoms": 0.354, "formation_energy_eV_per_atom": -4.224, "structure_is_from": "our own calculations"}, {"formula": "Cu7Te4", "space_group": "P-3m1", "share_of_atoms": 0.286, "formation_energy_eV_per_atom": -0.081, "structure_is_from": "OQMD"}, {"formula": "BaTe", "space_group": "Fm-3m", "share_of_atoms": 0.25, "formation_energy_eV_per_atom": -2.121, "structure_is_from": "the Materials Project"}, {"formula": "Cu", "share_of_atoms": 0.068}, {"formula": "EuTe", "space_group": "Fm-3m", "share_of_atoms": 0.042, "formation_energy_eV_per_atom": -1.968, "structure_is_from": "the Materials Project"}], "energy_above_that_mixture_meV_per_atom": 42}, "notes_on_the_results": {"notes": ["The lowest orders that were compared lie within 1 meV per magnetic atom of each other, so in this method the crystal would order only below about 10 K, if at all, unless other pairs of spins couple more strongly.", "Through its 4 Te and 4 F, Ba shares faces with 4 Ba, edges with 4 Eu and 4 Cu, and corners with 4 Ba and 8 Cu. Through its 4 Te and 4 F, Eu shares faces with 4 Eu, edges with 4 Ba and 4 Cu, and corners with 4 Eu and 8 Cu. Through its 4 Te, Cu shares edges with 2 Ba, 2 Eu and 4 Cu, and corners with 4 Ba, 4 Eu and 4 Cu (Cu–Te–Cu 108°).", "The formation energy is relative to bcc Ba, distorted bcc Eu (antiferromagnetic in r²SCAN), fcc Cu, trigonal Te and F₂ molecules.", "Going by its formulas, the lowest mixture of competing phases holds more trivalent Eu than the crystal does. r²SCAN binds that ion too weakly, and so puts the crystal too low against that mixture.", "The magnetic order is undecided, since the lowest states are too close to rank with confidence."]}, "run_times": {"relaxation_and_ground_state": ["The learned potential PET-OMat, first guess at the structure, which DFT may not use (8 atoms): 10 s on 4 vCPUs (AMD EPYC).", "r²SCAN single point, 10 runs (spin-polarised): from 16 s (8 atoms, 64 k-points, light settings) to 85 s (16 atoms, 108 k-points) on 4 vCPUs (Intel Xeon), summing to 6.2 min.", "r²SCAN relaxation (8 atoms, 100 k-points, spin-polarised, 6 steps): 53 s on 4 vCPUs (Intel Xeon).", "r²SCAN single point with band energies, 2 runs (16 atoms, 108 k-points, spin-polarised): 56 s (bands at 64 k-points) and 68 s (bands at 34 k-points) on 16 vCPUs (Intel Xeon).", "r²SCAN single point with band energies (16 atoms, 36 k-points, bands at 11 k-points, spin-polarised): 62 s on 4 vCPUs (Intel Xeon).", "r²SCAN+SOC single point with band energies, 2 runs (16 atoms, 36 k-points): 50 s (with a search for the band edges over many further k-points) and 52 s (bands at 11 k-points) on 16 vCPUs (Intel Xeon).", "Together these used 93 vCPU-minutes."]}}